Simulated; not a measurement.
{"formula": "EuPt2H6", "space_group": "P4/mmm", "property": "band gap", "method": {"name": "HSE06, without phonons or spin–orbit coupling", "program": "dft", "known_error": "In our tests HSE06 closed several narrow gaps, of up to 0.3 eV, and an optical one of 0.75 eV. A zero can also be false where the real crystal has a lower symmetry."}, "notes": ["The run keeps the crystal's symmetry, so it could miss a gap that needs orbitals or charges to order.", "The remaining notes are on the crystal's structure and ground state.", "r²SCAN puts Eu's filled 4f levels too high, which narrows the gap of a compound of divalent Eu or closes it, and its volume can be 5% too small.", "r²SCAN can choose the wrong magnetic order in a metal."], "structure": {"cell": {"a": 3.666, "c": 7.076}, "sites": [["Eu", "1a", 0, 0, 0], ["Pt", "2h", 0.5, 0.5, 0.2579], ["H", "1c", 0.5, 0.5, 0], ["H", "1d", 0.5, 0.5, 0.5], ["H", "4i", 0, 0.5, 0.2646]], "relaxed_in": "r²SCAN", "starting_structure": "a calculated one, made by putting other elements into a structure from the Materials Project or the Crystallography Open Database and relaxing it with the learned potential PET-OMat"}, "values": {"band_gap_eV": 0.0}, "ground_state": {"method": "r²SCAN", "program": "dft", "energy_above_hull_meV_per_atom": 61, "band_gap_eV": 0.0, "band_gap_with_spin_orbit_eV": 0.0, "magnetic_order": "antiferromagnetic"}, "notes_on_the_results": {"notes": ["The remaining notes are on the crystal's structure and ground state.", "Spin–orbit coupling takes the ground state's density of states at the Fermi level from 0.27 to 0.34 per eV per atom."]}, "run_times": {"this_property": ["HSE06 single point with band energies, 2 runs (18 atoms, 72 k-points, bands at 7 k-points, spin-polarised): 38 to 63 s each on 16 vCPUs (Intel Xeon).", "PBEsol+U single point, 2 runs (18 atoms, 16 k-points, spin-polarised): 6 to 7 s each on 4 vCPUs (Intel Xeon).", "PBEsol+U search for the lowest filling of the orbitals (18 atoms, 16 k-points, spin-polarised, light settings): 20 s on 4 vCPUs (Intel Xeon).", "Together these used 29 vCPU-minutes."]}}